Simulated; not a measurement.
{"formula": "MgMnRh4Ga2", "space_group": "P4/mmm", "property": "relaxed structure and formation energy", "method": {"name": "r²SCAN", "program": "dft", "known_error": "On magnetic metals in our tests, it missed measured formation enthalpies by 0.08 eV per atom and volumes by 2% on average. Its competing phases and elements may have used any of our builds. Put on one zero, their energies agreed within 0.13 meV per atom in nine of ten, but about one magnetic run in fifty ended in another state."}, "notes": ["A learned potential took the relaxation's first steps, and DFT finished it. No distortion of lower symmetry was looked for, except any that an order of spins or orbitals brings, so the crystal may be unstable against one.", "The hull is built from a list of measured and predicted phases of these elements, in the same method. Most of those were relaxed by a learned potential and then loosely by DFT, which in a few left the potential's cell as it was.", "In our tests the cohesive energies of 22 transition metals missed by 0.4 eV per atom on average, and a compound carries its elements' errors in proportion.", "The states at the Fermi level are averaged over about 0.1 eV.", "A label such as Ga1 counts that element's sites, in the structure's order.", "Our list of phases has no other structure of this formula, so none was compared.", "r²SCAN can give a metal moments that are too large, or that the real one lacks, and can choose the wrong order."], "values": {"formation_energy_eV_per_atom": -0.713, "energy_above_hull_meV_per_atom": 0, "cohesive_energy_eV_per_atom": 4.76, "band_gap_eV": 0.0, "states_at_fermi_level_per_eV_per_atom": 0.41, "unenhanced_sommerfeld_coefficient_mJ_per_K2_per_mol_of_atoms": 0.97, "density_g_per_cm3": 9.52, "volume_Å3_per_atom": 13.75, "magnetic_order": "antiferromagnetic", "kind_of_order_is_decided_in_this_method": true, "net_moment_μB_per_formula_unit": 0.0, "dimensions_of_bonding": 3, "is_polar": false, "nearest_neighbours_Å": {"Mn–Rh": 2.6, "Rh–Ga": 2.6, "Mg–Rh": 2.63}, "neighbours": {"Mg": "8 Rh at 2.63 Å and 6 Ga at 3.02 Å", "Mn": "8 Rh at 2.60 Å and 6 Ga at 3.02 Å", "Rh": "2 Mn at 2.60 Å, 4 Ga (2 at 2.60 and 2 at 2.63 Å), 2 Mg at 2.63 Å and 6 Rh (1 at 2.97, 4 at 3.02 and 1 at 3.07 Å)", "Ga1": "8 Rh at 2.60 Å, 4 Mn at 3.02 Å and 2 Mg at 3.02 Å", "Ga2": "8 Rh at 2.63 Å, 4 Mg at 3.02 Å and 2 Mn at 3.02 Å"}, "lowest_mixture_of_other_formulas": [{"formula": "MgRh2Ga", "space_group": "Fm-3m", "share_of_atoms": 0.5, "formation_energy_eV_per_atom": -0.731, "structure_is_from": "the Materials Project"}, {"formula": "Rh2MnGa", "space_group": "Fm-3m", "share_of_atoms": 0.5, "formation_energy_eV_per_atom": -0.681, "structure_is_from": "the Materials Project"}], "energy_above_that_mixture_meV_per_atom": -7}, "structure": {"cell": {"a": 4.267, "c": 6.04}, "sites": [["Mg", "1a", 0, 0, 0], ["Mn", "1d", 0.5, 0.5, 0.5], ["Rh", "4i", 0, 0.5, 0.2538], ["Ga", "1b", 0, 0, 0.5], ["Ga", "1c", 0.5, 0.5, 0]], "relaxed_in": "r²SCAN", "before_relaxation": {"source": "a calculated one from the Open Quantum Materials Database", "space_group": "P4/mmm", "cell": {"a": 4.302, "c": 6.083}, "sites": [["Mg", "1a", 0, 0, 0], ["Mn", "1d", 0.5, 0.5, 0.5], ["Rh", "4i", 0, 0.5, 0.2553], ["Ga", "1b", 0, 0, 0.5], ["Ga", "1c", 0.5, 0.5, 0]]}}, "notes_on_the_results": {"notes": ["The formation energy is relative to hcp Mg, antiferromagnetic δ-Mn (lower in r²SCAN than its usual form), fcc Rh and α-Ga.", "The relaxed crystal is itself among the listed phases, one from OQMD."]}, "run_times": {"relaxation_and_ground_state": ["The learned potential PET-OMat, first guess at the structure, which DFT may not use (8 atoms): 9 s on 4 vCPUs (Intel Xeon).", "r²SCAN single point, 9 runs (spin-polarised): from 8 s (8 atoms, 96 k-points) to 23 s (16 atoms, 200 k-points, light settings) on 4 vCPUs (AMD EPYC), summing to 2.2 min.", "r²SCAN single point, 4 runs (16 atoms, spin-polarised): from 13 s (256 k-points, light settings) to 23 s (384 k-points) on 16 vCPUs (AMD EPYC), summing to 66 s.", "r²SCAN relaxation, 2 runs (spin-polarised): 12 s (8 atoms, 360 k-points, 5 steps) and 26 s (16 atoms, 180 k-points, 7 steps) on 16 vCPUs (AMD EPYC).", "r²SCAN single point with band energies (16 atoms, 384 k-points, bands at 168 k-points, spin-polarised): 43 s on 16 vCPUs (AMD EPYC).", "Together these used 49 vCPU-minutes."]}}